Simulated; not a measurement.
{"formula": "Ba2InAsTe5", "space_group": "Cmc2_1", "property": "Bader charges", "method": {"name": "r²SCAN+rVV10, with Bader's analysis of the density", "program": "our DFT code", "known_error": "In our tests on over 100 crystals, our DFT code's and VASP's mean charges of an element differed by 0.01 e in the median, and by about 0.3 e at most, in perchlorates, where our DFT code's match a calculation with all the electrons."}, "notes": ["Sites are numbered by element in the order of the structure's list, and are given only where an element's atoms differ by 0.05 e or more.", "A Bader charge is not an oxidation state: in a salt it's usually smaller, and in an alloy it also counts how the atoms share the space.", "Our own script averages the atoms' charges, and gives any maximum of the density on a bond between two like atoms of a non-metal or metalloid to those atoms.", "The values leave out spin–orbit coupling.", "The remaining notes are on the crystal's structure and ground state.", "Without spin–orbit coupling, a narrow gap in r²SCAN+rVV10 of a compound of Sb, Te, Hg or Tl can be too wide as well as too narrow.", "With spin–orbit coupling a gap in r²SCAN+rVV10 is usually too narrow, so it needn't be nearer the real one than the gap without."], "structure": {"cell": {"a": 4.503, "b": 20.308, "c": 13.859}, "sites": [["Ba", "4a", 0, 0.1132, 0], ["Ba", "4a", 0, 0.1309, 0.3853], ["In", "4a", 0, 0.433, 0.2405], ["As", "4a", 0, 0.2208, 0.6683], ["Te", "4a", 0, 0.047, 0.6244], ["Te", "4a", 0, 0.281, 0.0369], ["Te", "4a", 0, 0.3039, 0.3184], ["Te", "4a", 0, 0.3503, 0.6906], ["Te", "4a", 0, 0.4969, 0.911]], "relaxed_in": "r²SCAN+rVV10", "starting_structure": "a calculated one from the Alexandria database"}, "values": {"mean_charges_e": {"Ba": 1.4, "In": 0.8, "As": 0.27, "Te": -0.77}, "charges_of_unlike_sites_e": {"Te1": -0.7, "Te2": -0.66, "Te3": -0.72, "Te4": -0.78, "Te5": -1.02}, "mean_basin_volumes_Å3": {"Ba": 28.5, "In": 23.1, "As": 22.2, "Te": 42.9}}, "ground_state": {"method": "r²SCAN+rVV10", "program": "our DFT code", "energy_above_hull_meV_per_atom": 26, "magnetic_order": "none"}, "run_times": {"this_property": ["Our DFT code, r²SCAN+rVV10 single point with Bader charges (18 atoms, 81 k-points): 33 s on 16 vCPUs (AMD EPYC)."]}}